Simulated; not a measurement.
{"series": "Crystals in Pbam with 2+4+4 Pd and 2+4 X in the primitive cell: Hall coefficients", "what_changes": "the element X, and at times its site or the structure's type", "about": "These values are gathered from the members' own records, and the series may have further members that aren't given here. A pair of members is compared in the methods that have both. The methods disagree on it if two put it in opposite orders, each by more than any stated margin, and it's otherwise too close to tell if one is within that margin. Signs are counted likewise. A percentage is null where the mean size is within the margin. Agreement between methods doesn't show that they're right.", "quantities": [{"quantity": "the mean weak-field Hall coefficient at 295 K, for equal mean free paths, in 1e-10 m³/C", "methods_and_checks": ["Plane-wave PAW DFT, on perfect crystals at zero pressure, some of which may really be disordered, or stable only at another pressure or temperature. The main method is r²SCAN. Every method takes the main one's 0 K lattice. The transport is semiclassical, and the scattering isn't calculated: all states are assumed to have equal paths. The mean is a third of the Hall tensor's trace, and is negative for electrons. Our Hall coefficients missed their lab check, which was fixed beforehand for equal paths. In 15 nonmagnetic compounds at room temperature, two of them silicides and none an aluminide, the main method's differed from the measured ones by a median 59%, with one sign wrong, and 5 of 14 elements' signs were wrong too. For equal times the compounds' differed by 57%, with no sign wrong. With the phonons' own scattering they differed by 39%, with no sign wrong, in the 14 that gave a value. Most of the measurements are of films or were read off figures, and three doubtful ones were left out. Other studies of three of our worst misses, which we looked for only afterwards, differ from those used by up to tenfold and lie nearer to ours, so these figures may overstate our errors up to twofold."], "members": [{"member": "Pd5Al3 (Pbam)", "note": "In HSE06 the program warned of a possible lower state, with a gap or unpaired spins, though true metals can get that warning too. None was searched for. For a field along at least one axis, the Hall coefficient's sign depends on the scattering.", "r²SCAN": -4.05, "PBEsol": -4.19, "LAK": -3.93, "HSE06": -3.97, "r²SCAN with spin–orbit coupling": -4.07}, {"member": "Pd5Ga3 (Pbam)", "note": "In HSE06 the program warned of a possible lower state, with a gap or unpaired spins, though true metals can get that warning too. None was searched for. For a field along at least one axis, the Hall coefficient's sign depends on the scattering.", "r²SCAN": -3.47, "PBEsol": -3.58, "LAK": -3.29, "HSE06": -3.21, "r²SCAN with spin–orbit coupling": -3.46}, {"member": "Pd5In3 (Pbam)", "note": "In HSE06 the program warned of a possible lower state, with a gap or unpaired spins, though true metals can get that warning too. None was searched for. The mean Hall coefficient's sign depends on the scattering: r²SCAN's for equal paths is the opposite of that for equal times, and so may be wrong.", "r²SCAN": -2.25, "PBEsol": -2.59, "LAK": -1.87, "HSE06": -1.87, "r²SCAN with spin–orbit coupling": -2.12}], "agreement": {"margin": 0.05, "all methods": {"on_each_member's_sign": {"agree": 3, "disagree": 0}, "on_each_pair's_order": {"agree": 3, "disagree": 0}}, "PBEsol against r²SCAN": {"on_each_member's_sign": {"agree": 3, "disagree": 0}, "on_each_pair's_order": {"agree": 3, "disagree": 0}, "mean_difference": -0.197, "mean_absolute_difference_as_percent_of_the_mean_size": 6.0, "mean_absolute_difference_in_changes_between_members_as_percent_of_their_mean_size": 12.8}, "LAK against r²SCAN": {"on_each_member's_sign": {"agree": 3, "disagree": 0}, "on_each_pair's_order": {"agree": 3, "disagree": 0}, "mean_difference": 0.227, "mean_absolute_difference_as_percent_of_the_mean_size": 7.0, "mean_absolute_difference_in_changes_between_members_as_percent_of_their_mean_size": 14.4}, "HSE06 against r²SCAN": {"on_each_member's_sign": {"agree": 3, "disagree": 0}, "on_each_pair's_order": {"agree": 3, "disagree": 0}, "mean_difference": 0.24, "mean_absolute_difference_as_percent_of_the_mean_size": 7.4, "mean_absolute_difference_in_changes_between_members_as_percent_of_their_mean_size": 16.7}, "r²SCAN with spin–orbit coupling against r²SCAN": {"on_each_member's_sign": {"agree": 3, "disagree": 0}, "on_each_pair's_order": {"agree": 3, "disagree": 0}, "mean_difference": 0.04, "mean_absolute_difference_as_percent_of_the_mean_size": 1.6, "mean_absolute_difference_in_changes_between_members_as_percent_of_their_mean_size": 8.3}}}, {"quantity": "the mean weak-field Hall coefficient at 295 K, for equal relaxation times, in 1e-10 m³/C", "methods_and_checks": ["Plane-wave PAW DFT, on perfect crystals at zero pressure, some of which may really be disordered, or stable only at another pressure or temperature. The main method is r²SCAN. Every method takes the main one's 0 K lattice. The transport is semiclassical, and the scattering isn't calculated: all states are assumed to have equal times. The mean is a third of the Hall tensor's trace, and is negative for electrons. Our Hall coefficients missed their lab check, which was fixed beforehand for equal paths. In 15 nonmagnetic compounds at room temperature, two of them silicides and none an aluminide, the main method's differed from the measured ones by a median 59%, with one sign wrong, and 5 of 14 elements' signs were wrong too. For equal times the compounds' differed by 57%, with no sign wrong. With the phonons' own scattering they differed by 39%, with no sign wrong, in the 14 that gave a value. Most of the measurements are of films or were read off figures, and three doubtful ones were left out. Other studies of three of our worst misses, which we looked for only afterwards, differ from those used by up to tenfold and lie nearer to ours, so these figures may overstate our errors up to twofold."], "members": [{"member": "Pd5Al3 (Pbam)", "note": "In HSE06 the program warned of a possible lower state, with a gap or unpaired spins, though true metals can get that warning too. None was searched for. For a field along at least one axis, the Hall coefficient's sign depends on the scattering.", "r²SCAN": -1.59, "PBEsol": -1.53, "LAK": -1.49, "HSE06": -1.41, "r²SCAN with spin–orbit coupling": -1.56}, {"member": "Pd5Ga3 (Pbam)", "note": "In HSE06 the program warned of a possible lower state, with a gap or unpaired spins, though true metals can get that warning too. None was searched for. For a field along at least one axis, the Hall coefficient's sign depends on the scattering.", "r²SCAN": -0.079, "PBEsol": -0.084, "LAK": -0.16, "HSE06": -0.14, "r²SCAN with spin–orbit coupling": -0.018}, {"member": "Pd5In3 (Pbam)", "note": "In HSE06 the program warned of a possible lower state, with a gap or unpaired spins, though true metals can get that warning too. None was searched for. The mean Hall coefficient's sign depends on the scattering: r²SCAN's for equal paths is the opposite of that for equal times, and so may be wrong.", "r²SCAN": 0.122, "PBEsol": 0.327, "LAK": -0.049, "HSE06": 0.109, "r²SCAN with spin–orbit coupling": 0.365}], "agreement": {"margin": 0.05, "all methods": {"on_each_member's_sign": {"agree": 1, "disagree": 0, "too_close_to_tell": 2}, "on_each_pair's_order": {"agree": 3, "disagree": 0}}, "PBEsol against r²SCAN": {"on_each_member's_sign": {"agree": 3, "disagree": 0}, "on_each_pair's_order": {"agree": 3, "disagree": 0}, "mean_difference": 0.0867, "mean_absolute_difference_as_percent_of_the_mean_size": 15.1, "mean_absolute_difference_in_changes_between_members_as_percent_of_their_mean_size": 12.3}, "LAK against r²SCAN": {"on_each_member's_sign": {"agree": 2, "disagree": 0, "too_close_to_tell": 1}, "on_each_pair's_order": {"agree": 3, "disagree": 0}, "mean_difference": -0.0507, "mean_absolute_difference_as_percent_of_the_mean_size": 19.7, "mean_absolute_difference_in_changes_between_members_as_percent_of_their_mean_size": 15.8}, "HSE06 against r²SCAN": {"on_each_member's_sign": {"agree": 3, "disagree": 0}, "on_each_pair's_order": {"agree": 3, "disagree": 0}, "mean_difference": 0.0353, "mean_absolute_difference_as_percent_of_the_mean_size": 14.2, "mean_absolute_difference_in_changes_between_members_as_percent_of_their_mean_size": 14.1}, "r²SCAN with spin–orbit coupling against r²SCAN": {"on_each_member's_sign": {"agree": 2, "disagree": 0, "too_close_to_tell": 1}, "on_each_pair's_order": {"agree": 3, "disagree": 0}, "mean_difference": 0.111, "mean_absolute_difference_as_percent_of_the_mean_size": 18.6, "mean_absolute_difference_in_changes_between_members_as_percent_of_their_mean_size": 12.4}}}, {"quantity": "the transverse magnetoresistance at 295 K, in 10 T and for a path of 10 nm, in %", "methods_and_checks": ["Plane-wave PAW DFT, on perfect crystals at zero pressure, some of which may really be disordered, or stable only at another pressure or temperature. The main method is r²SCAN. Every method takes the main one's 0 K lattice. The transport is semiclassical, and the scattering isn't calculated: all states are assumed to have equal paths. It's a mean over three axes at right angles, and has no lab check."], "members": [{"member": "Pd5Al3 (Pbam)", "note": "In HSE06 the program warned of a possible lower state, with a gap or unpaired spins, though true metals can get that warning too. None was searched for.", "r²SCAN": 2.6, "PBEsol": 2.5, "LAK": 2.6, "HSE06": 2.4, "r²SCAN with spin–orbit coupling": 3.1}, {"member": "Pd5Ga3 (Pbam)", "note": "In HSE06 the program warned of a possible lower state, with a gap or unpaired spins, though true metals can get that warning too. None was searched for.", "r²SCAN": 2.4, "PBEsol": 2.3, "LAK": 2.5, "HSE06": 2.2, "r²SCAN with spin–orbit coupling": 2.8}, {"member": "Pd5In3 (Pbam)", "note": "In HSE06 the program warned of a possible lower state, with a gap or unpaired spins, though true metals can get that warning too. None was searched for.", "r²SCAN": 4.9, "PBEsol": 4.7, "LAK": 5.1, "HSE06": 4.8, "r²SCAN with spin–orbit coupling": 5.3}], "agreement": {"margin": 0.01, "all methods": {"on_each_member's_sign": {"agree": 3, "disagree": 0}, "on_each_pair's_order": {"agree": 3, "disagree": 0}}, "PBEsol against r²SCAN": {"on_each_member's_sign": {"agree": 3, "disagree": 0}, "on_each_pair's_order": {"agree": 3, "disagree": 0}, "mean_difference": -0.133, "mean_absolute_difference_as_percent_of_the_mean_size": 4.0, "mean_absolute_difference_in_changes_between_members_as_percent_of_their_mean_size": 4.0}, "LAK against r²SCAN": {"on_each_member's_sign": {"agree": 3, "disagree": 0}, "on_each_pair's_order": {"agree": 3, "disagree": 0}, "mean_difference": 0.1, "mean_absolute_difference_as_percent_of_the_mean_size": 3.0, "mean_absolute_difference_in_changes_between_members_as_percent_of_their_mean_size": 8.0}, "HSE06 against r²SCAN": {"on_each_member's_sign": {"agree": 3, "disagree": 0}, "on_each_pair's_order": {"agree": 3, "disagree": 0}, "mean_difference": -0.167, "mean_absolute_difference_as_percent_of_the_mean_size": 5.1, "mean_absolute_difference_in_changes_between_members_as_percent_of_their_mean_size": 4.0}, "r²SCAN with spin–orbit coupling against r²SCAN": {"on_each_member's_sign": {"agree": 3, "disagree": 0}, "on_each_pair's_order": {"agree": 3, "disagree": 0}, "mean_difference": 0.433, "mean_absolute_difference_as_percent_of_the_mean_size": 13.1, "mean_absolute_difference_in_changes_between_members_as_percent_of_their_mean_size": 4.0}}}]}